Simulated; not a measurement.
{"formula": "Au2(SeO3)2(SeO4)", "space_group": "Cmc2_1", "property": "point defect", "of": {"defect": "Sr on Au's site"}, "method": {"name": "HSE06 supercell at one k-point, with the atoms held where r²SCAN+rVV10 left them after a search in PBEsol, and corrected for its size", "program": "VASP 6.6.1, with our DFT code for the band gap and the permittivities, and pydefect 0.10.1 for the correction", "known_error": "Twenty donors' levels were 0.13 eV from measured ones on average, but the eight deeper than 0.1 eV were 0.3 off and the worst 1.2."}, "notes": ["Charges from +1 to −1 were calculated, in a supercell of 90 atoms whose images lie 10.4 Å apart. There, at one mean-value k-point, away from Γ, VASP relaxed twelve defect structures with PBEsol, and then, with r²SCAN+rVV10, the best at each charge that the defect held. A relaxation stops, often at its first step in the second functional, once it is predicted to gain under 4 meV more in the first or 8 meV in the second, and that gain is counted. One that runs out of steps may have up to 50 meV left. The size correction (after Kumagai and Oba) uses a static permittivity of 4.3 to 8.4 by axis.", "Only the nearest neighbours are listed, so longer bonds may be left out.", "The remaining notes are on the crystal's structure and ground state.", "In our tests on compounds of Rh, Ir, Pd, Pt or Au with oxygen or a halogen, the gap in r²SCAN+rVV10 was typically 30 to 50% narrower than HSE06's, which may itself be too wide."], "caution": "Some of these results are doubtful; see the notes after them.", "values": {"host_band_gap_eV": 2.67, "stable_charges": [0, -1], "further_charges_may_be_stable": true, "transition_levels": [{"charges": "0/-1", "above_valence_band_eV": 1.28, "below_conduction_band_eV": 1.38}]}, "structure": {"cell": {"a": 16.738, "b": 6.293, "c": 8.269}, "sites": [["Au", "8b", 0.1597, 0.0324, 0], ["Se", "4a", 0, 0.1351, 0.6558], ["Se", "8b", 0.1605, 0.4587, 0.3785], ["O", "4a", 0, 0.2349, 0.476], ["O", "4a", 0, 0.2897, 0.8111], ["O", "8b", 0.0793, 0.0362, 0.1783], ["O", "8b", 0.1533, 0.3461, 0.0219], ["O", "8b", 0.1698, 0.2776, 0.535], ["O", "8b", 0.2402, 0.0287, 0.8212]], "relaxed_in": "r²SCAN+rVV10", "starting_structure": "a measured one from the Crystallography Open Database"}, "ground_state": {"method": "r²SCAN+rVV10", "program": "our DFT code", "energy_above_hull_meV_per_atom": 8, "magnetic_order": "none"}, "notes_on_the_results": {"notes": ["VASP then ran HSE06 on two of the defect's structures and on the perfect cell, with the atoms held. Those are the states that were stable in r²SCAN or might become so, and the hybrid hasn't tested any other charge. The valence-band top is the perfect cell's highest level, moved by r²SCAN's step from its k-point to the true top, and the gap of 2.7 eV is HSE06's by our DFT code. These values leave out spin–orbit coupling, which widens the ground state's gap by 0.08 eV.", "As the Fermi level rises through the gap, the defect's charge goes from 0 to −1. (0/−1) lies 1.28 eV above the valence-band top and 1.38 eV below the conduction-band bottom. No positive state was found to be stable in the gap.", "Counting from the valence-band top, the study from r²SCAN+rVV10's energies, in the same gap, has (0/−1) at 1.43 eV.", "At a charge of 0, with one unpaired electron and 83% of the atoms' spin on two O, it has 7 O at 2.32 to 2.66 Å, where Au had 4 O at 1.99 Å, and lies 0.6 Å off the site, and one O atom has moved 1.1 Å off its site. At a charge of −1, it has 7 O at 2.30 to 2.80 Å, where Au had 4 O at 1.99 Å, and lies 0.6 Å off the site.", "At a charge of 0, HSE06 leaves a force of 0.8 eV/Å, net of any in the perfect cell, on an atom, so that state might gain up to some tenths of an eV by relaxing.", "The study in r²SCAN has this doubt. The charge +1 would be stable if its energy weren't taken to move with the valence-band top from r²SCAN to HSE06. In our runs HSE06 gave about two thirds of such defects a positive charge, so any level near that band may be wrong, and +1 may be stable.", "HSE06 often makes so wide a gap too narrow, by a few tenths of an eV or, in the widest, by over 2 eV, so levels may lie further from one edge or both than is given, and one just inside the true gap may be missed."]}, "run_times": {"this_property": ["Our DFT code, r²SCAN single point (30 atoms, 24 k-points): 29 s on 4 vCPUs (AMD EPYC).", "Our DFT code, r²SCAN single point (30 atoms, 96 k-points): 18 s on 16 vCPUs (AMD EPYC).", "Our DFT code, r²SCAN single point with band energies (30 atoms, 24 k-points, bands at 49 k-points): 26 s on 16 vCPUs (AMD EPYC).", "Our DFT code, r²SCAN single point with band energies, 2 runs (30 atoms): 30 s (24 k-points, bands at 8 k-points) and 31 s (48 k-points, bands at 4 k-points) on 4 vCPUs.", "Our DFT code, HSE06 single point (30 atoms, 48 k-points): 2.3 min on 32 vCPUs (AMD EPYC).", "Our DFT code, r²SCAN DFPT Γ-point phonons, permittivity and Born charges with their ground state (30 atoms, 48 k-points, further k-points of its own for the field's response): 12 s on one H100 GPU.", "pydefect, finite-size charge corrections, 12 runs: 2 to 4 s each on 4 vCPUs, summing to 28 s.", "Its runs, timed or not, include those on the perfect crystal, and the semilocal search for the defect's structures."]}}